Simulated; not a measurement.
{"formula": "V3Te4", "space_group": "P6_3/m", "property": "magnetic ground state among collinear orders", "method": {"name": "r²SCAN+rVV10", "program": "dft", "known_error": "On metals of V to Ni other than oxides and halides in our tests, it told rightly whether a magnet has a net moment or is an antiferromagnet in 82 of 96, made strong magnets' net moments 14% too large on average, and gave moments to 13 of 22 that have no magnetic order. Its competing phases and elements may have used any of our builds. Put on one zero, their energies agreed within 0.13 meV per atom in nine of ten, but about one magnetic run in fifty ended in another state."}, "notes": ["The moments are spins alone, and a site's is that within a sphere whose radius is about 0.4 of its atom's shortest bond.", "A label such as Te1 counts that element's sites, in the structure's order.", "The values with spin–orbit coupling rest on a further run, with no atom moved and the spins started along c. All the others leave it out.", "Plain r²SCAN's moments in the antiferromagnetic metals that we tested were about right where the measured ones are large, but 1 to 2 μB too high where those are about 2 μB or less. Plain r²SCAN also gives moments, small or large, to many metals that have no magnetic order.", "r²SCAN's large moments on V made several metals' volumes over 5% too large in our tests."], "caution": "Some of these results are doubtful; see the notes after them.", "structure": {"cell": {"a": 10.398, "c": 3.891}, "sites": [["V", "6h", 0.4895, 0.1226, 0.25], ["Te", "2c", "1/3", "2/3", 0.25], ["Te", "6h", 0.3425, 0.2945, 0.25]], "relaxed_in": "r²SCAN+rVV10", "starting_structure": "a guess, made by putting other elements into another crystal's structure, and relaxing or resizing it with learned potentials"}, "values": {"magnetic_order": "antiferromagnetic", "kind_of_order_is_decided_in_this_method": false, "net_moment_μB_per_formula_unit": 0.0, "site_moments_μB": {"V": [2.11, -2.11, 2.05, -2.05], "Te1": [0.03, -0.03], "Te2": [0.07, -0.07, 0.04, -0.04]}, "with_spin_orbit": {"sizes_of_spin_moments_μB": {"V": 2.09}}, "without_it_on_the_same_k_points": {"sizes_of_spin_moments_μB": {"V": 2.09}}, "list_of_orders": [{"order": "parallel spins", "energy_meV_per_magnetic_atom": 0}, {"order": "the ground state's order (spins opposed in half of the V–V pairs at 3.42 Å, 2/3 at 3.66 Å, half at 4.96 Å and 1/3 at 5.41 Å)", "energy_meV_per_magnetic_atom": 4.7}, {"order": "spins opposed in 1/3 of the V–V pairs at 3.42 Å, 2/3 at 3.66 Å, 2/3 at 4.96 Å and 2/3 at 5.41 Å", "energy_meV_per_magnetic_atom": 6.9}, {"order": "spins opposed in none of the V–V pairs at 3.42 Å, 2/3 at 3.66 Å, 2/3 at 4.96 Å and 2/3 at 5.41 Å", "energy_meV_per_magnetic_atom": 7.1}, {"order": "spins opposed in all of the V–V pairs at 3.42 Å, 2/3 at 3.66 Å, 1/3 at 4.96 Å and 2/3 at 5.41 Å", "energy_meV_per_magnetic_atom": 42}]}, "ground_state": {"method": "r²SCAN+rVV10", "program": "dft", "energy_above_hull_meV_per_atom": 68}, "notes_on_the_results": {"notes": ["By their coarse meshes of k-points, the list's energies can be several meV off.", "Another structure of this formula, a measured one (COD 1541342) in space group C2/m, lies 67 meV per atom below the crystal.", "The magnetic order is undecided, since the lowest states are too close to rank with confidence. One of them has a net moment of 2.3 μB per formula unit, and the values are for another. Spins are opposed in half of the V–V pairs at 3.30 Å and in 2/3 at 3.53 Å.", "This is the lowest state found from 13 collinear starts. The list's distances and energies, per V, are from rougher runs with fewer k-points, on the structure relaxed from parallel spins. With the two compared states relaxed and with the full k-points, this state lies 46 meV per V below parallel spins. The list leaves out further states, from +8.5 up.", "In its magnetic order, a distortion strains the crystal by up to 1.1% and shifts atoms by up to 0.05 Å, which is averaged out in the structure that is given. Before that averaging, 1/3 of V has 6 Te at 2.70 to 2.90 Å, 1/3 has 6 Te at 2.70 to 2.85 Å and 1/3 has 6 Te at 2.70 to 2.88 Å."]}}